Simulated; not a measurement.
{"formula": "MgH2P2O6·4H2O", "space_group": "P-1", "property": "dielectric response", "method": {"name": "r²SCAN perturbation theory for the field, and r²SCAN+rVV10 finite displacements for the vibrations, at 0 K", "program": "dft"}, "notes": ["Harmonic stretches of bonds to H lie several per cent above the real ones.", "Any group that turns in the real crystal, and would add to the static permittivity, is held here in one orientation.", "The indices and the reflectance, at normal incidence, hold well below the gap and above the vibrations, and the polarisability is by Clausius and Mossotti's relation. A single permittivity is a mean over directions, and the single index and the reflectance follow from the mean electronic permittivity. The principal indices are listed lowest first, and the birefringence is their spread.", "Tensors have x along a and y in the plane of a and b, and a Born tensor is that of the atom at its site's listed position, with a row for each direction of the field. An element's sites are numbered in the structure's order.", "The listed frequencies are harmonic, at Γ and transverse, with each degenerate set given once. Stability away from Γ wasn't calculated.", "The remaining notes are on the crystal's structure and ground state.", "The gap in r²SCAN+rVV10 is typically 20 to 30% too narrow, by our tests."], "structure": {"cell": {"a": 5.077, "b": 6.478, "c": 7.066, "alpha": 112.04, "beta": 98.59, "gamma": 98.15}, "sites": [["Mg", "1a", 0, 0, 0], ["H", "2i", 0.2303, 0.3314, 0.8964], ["H", "2i", 0.2431, 0.4455, 0.1408], ["H", "2i", 0.3136, 0.8692, 0.261], ["H", "2i", 0.372, 0.2892, 0.5696], ["H", "2i", 0.5178, 0.0316, 0.2027], ["P", "2i", 0.0612, 0.6728, 0.5095], ["O", "2i", 0.1381, 0.8358, 0.7358], ["O", "2i", 0.1983, 0.2881, 0.6182], ["O", "2i", 0.2272, 0.3018, 0.021], ["O", "2i", 0.2799, 0.6751, 0.3857], ["O", "2i", 0.3249, 0.9709, 0.1886]], "relaxed_in": "r²SCAN+rVV10", "starting_structure": "a measured one from the Crystallography Open Database"}, "values": {"static_permittivity": 4.89, "electronic_permittivity": 2.38, "ionic_permittivity": 2.51, "refractive_index": 1.54, "principal_refractive_indices": [1.522, 1.537, 1.569], "birefringence": 0.047, "reflectance_below_the_gap": 0.046, "electronic_polarisability_Å3_per_formula_unit": 15.6, "static_permittivity_tensor": [[4.71, 0.27, 0.11], [0.27, 4.75, 0.55], [0.11, 0.55, 5.23]], "electronic_permittivity_tensor": [[2.4, 0.07, -0.03], [0.07, 2.37, -0.01], [-0.03, -0.01, 2.37]], "born_charges_e": [{"site": "Mg", "mean": 2.15, "tensor": [[1.94, -0.09, -0.05], [-0.12, 1.99, 0.15], [-0.19, 0.01, 2.52]]}, {"site": "H1", "mean": 0.56, "tensor": [[0.39, 0.02, 0.01], [0.04, 0.38, -0.25], [-0.05, -0.17, 0.91]]}, {"site": "H2", "mean": 0.6, "tensor": [[0.42, -0.08, -0.2], [-0.04, 0.37, 0.23], [-0.15, 0.34, 1.01]]}, {"site": "H3", "mean": 0.61, "tensor": [[0.34, 0.2, -0.12], [0.1, 1.0, -0.31], [-0.08, -0.29, 0.49]]}, {"site": "H4", "mean": 0.77, "tensor": [[1.62, 0.08, -0.04], [0.02, 0.37, 0.09], [0.04, 0.06, 0.33]]}, {"site": "H5", "mean": 0.63, "tensor": [[0.97, 0.3, 0.1], [0.4, 0.48, 0.13], [0.25, 0.15, 0.45]]}, {"site": "P", "mean": 2.64, "tensor": [[2.81, -0.01, 0.02], [-0.03, 2.44, 0.04], [-0.12, -0.05, 2.69]]}, {"site": "O1", "mean": -1.56, "tensor": [[-1.27, -0.15, -0.02], [-0.15, -1.33, -0.6], [0.06, -0.47, -2.07]]}, {"site": "O2", "mean": -1.47, "tensor": [[-2.1, 0.39, -0.34], [0.4, -1.15, 0.32], [-0.34, 0.27, -1.15]]}, {"site": "O3", "mean": -1.06, "tensor": [[-0.85, -0.02, 0.09], [-0.07, -0.9, -0.04], [0.11, -0.12, -1.43]]}, {"site": "O4", "mean": -1.68, "tensor": [[-2.11, -0.47, 0.54], [-0.39, -1.47, 0.22], [0.51, 0.21, -1.47]]}, {"site": "O5", "mean": -1.13, "tensor": [[-1.19, -0.21, -0.02], [-0.21, -1.18, 0.09], [-0.14, 0.09, -1.01]]}], "infrared_active_frequencies_cm-1": [106, 138, 157, 169, 199, 210, 235, 250, 278, 325, 426, 431, 460, 475, 491, 531, 567, 616, 686, 694, 716, 791, 890, 998, 1118, 1214, 1612, 1655, 3186, 3452, 3459, 3523, 3633], "permittivity_that_each_adds": [0.11, 0.05, 0.15, 0.07, 0.09, 0.05, 0.04, 0.09, 0.11, 0.24, 0.14, 0.05, 0.12, 0.17, 0.07, 0.21, 0.19, 0.04, 0.02, 0.01, 0.07, 0.04, 0.05, 0.13, 0.01, 0.07, 0.0, 0.01, 0.04, 0.02, 0.01, 0.02, 0.02], "other_optical_frequencies_cm-1": [76, 106, 137, 152, 198, 213, 238, 283, 285, 308, 335, 390, 468, 483, 541, 603, 635, 655, 693, 733, 777, 788, 919, 1034, 1138, 1192, 1637, 1668, 3190, 3442, 3461, 3527, 3626], "highest_polar_longitudinal_frequency_cm-1": 3680}, "ground_state": {"method": "r²SCAN+rVV10", "program": "dft", "energy_above_hull_meV_per_atom": 37, "magnetic_order": "none"}, "notes_on_the_results": {"notes": ["Of the 2.51 that the ions add to the mean permittivity, 0.24 comes from the vibration at 325 cm⁻¹ (kinetic energy 68% Mg and 28% O) and 0.21 from that at 531 cm⁻¹ (80% H and 12% O). The lowest vibration that adds 0.1 or more is at 106 cm⁻¹ (78% O and 13% P), and adds 0.11. The polar vibrations' mean frequency, weighted by what each adds and taken over inverse squares, is 266 cm⁻¹.", "The lowest optical vibration's kinetic energy is 84% O and 13% P, and the highest one's 93% H.", "The structure's symmetry forbids piezoelectricity."], "on_the_method": {"known_error": "In our tests against measurements, in r²SCAN, electronic permittivities of main-group and closed-shell compounds were typically 4% too high (65 crystals), and static ones under 20 were 4% off (85, mostly measured at room temperature), but no tested crystal was molecular or hydrogen-bonded."}}, "run_times": {"this_property": ["r²SCAN+rVV10 finite-difference Γ-point phonons with their ground state (23 atoms, 45 k-points): 4.7 min on 16 vCPUs (Intel Xeon).", "r²SCAN DFPT permittivity and Born charges with their ground state (23 atoms, 45 k-points, further k-points of its own for the field's response): 13 s on 16 vCPUs (AMD EPYC).", "Together these used 79 vCPU-minutes."]}}